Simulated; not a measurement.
{"material": "amorphous C₄₈Si₃₉N₁₃ at 2.506 g/cm³", "nominal_atomic_percent": {"C": 48.0, "N": 13.0, "Si": 39.0}, "how_its_cells_were_made": "Learned potentials (NEPs) cooled 6 melts of about 100 atoms (starting temperature 3800 to 4200 K) at 8.4 to 9.3 K/ps, at the stated density. Of several coolings of each, the amorphous one of lowest energy was annealed by the learned potential PET-MAD. The amorphous ones were 6 from NEP89. VASP, in r²SCAN+rVV10 without spin, then relaxed each glass's atoms at 0 K. Springs hindered gas molecules from forming while it was hot. The density is an input. So fast a quench leaves far more dangling bonds than a real film has, and the composition may really crystallise or unmix.", "cell": "Number 1 of 6. One cell's values scatter about the glass's.", "atoms_in_the_cell": {"C": 47, "N": 12, "Si": 38}, "structure": {"method": "A learned potential's quench, last relaxed in r²SCAN+rVV10 by our DFT code.", "cubic_cell_side_angstrom": 10.605, "positions_angstrom": {"C": [[6.28, 10.44, 3.35], [9.97, 0.46, 4.4], [9.28, 5.3, 9.83], [7.46, 5.95, 4.53], [3.55, 3.23, 7.14], [1.43, 4.72, 4.98], [2.86, 1.63, 9.7], [0.18, 4.17, 4.81], [2.14, 7.88, 5.51], [2.33, 2.14, 0.29], [3.54, 4.69, 9.86], [8.15, 7.03, 5.06], [4.37, 6.16, 6.64], [7.42, 5.13, 1.34], [7.31, 10.4, 4.08], [3.19, 3.75, 2.49], [7.45, 8.19, 1.19], [5.08, 9.4, 9.87], [2.7, 9.07, 7.77], [8.2, 8.54, 7.49], [6.92, 7.84, 2.41], [1.56, 10.54, 3.76], [7.32, 8.51, 8.52], [6.7, 5.54, 10.53], [1.07, 3.55, 9.18], [3.13, 6.64, 7.41], [9.97, 7.11, 1.42], [3.41, 2.06, 6.33], [0.47, 0.73, 3.49], [5.16, 8.05, 10.05], [4.76, 0.38, 0.89], [6.77, 2.05, 0.83], [3.18, 0.28, 9.53], [10.47, 5.94, 7.1], [5.08, 7.03, 5.92], [5.7, 1.3, 0.76], [0.54, 1.97, 2.68], [7.55, 3.0, 8.59], [4.07, 7.25, 0.05], [2.66, 8.03, 6.95], [3.11, 2.19, 4.99], [3.92, 10.13, 10.58], [5.46, 7.87, 5.0], [10.05, 10.01, 5.3], [3.11, 10.22, 8.24], [8.14, 1.33, 6.37], [1.36, 3.25, 0.07]], "N": [[9.57, 2.12, 10.51], [6.14, 3.55, 6.14], [3.9, 10.14, 5.31], [3.85, 8.89, 2.76], [1.56, 8.4, 1.22], [1.25, 6.57, 9.61], [8.28, 2.74, 3.44], [7.6, 5.67, 7.48], [10.03, 4.23, 1.92], [5.68, 0.68, 7.62], [7.95, 0.27, 9.4], [9.99, 9.01, 10.14]], "Si": [[10.0, 3.34, 3.37], [4.89, 5.44, 0.27], [6.57, 6.05, 2.81], [2.96, 6.38, 9.31], [4.69, 10.43, 2.6], [8.33, 1.32, 4.53], [4.54, 4.35, 6.12], [10.57, 1.96, 9.02], [4.97, 4.4, 2.37], [9.15, 8.91, 1.15], [8.77, 6.87, 6.9], [10.51, 2.8, 1.1], [9.08, 2.58, 7.43], [6.44, 10.14, 8.82], [0.9, 9.04, 4.66], [0.18, 5.32, 8.91], [2.43, 2.05, 2.17], [4.12, 0.38, 6.83], [8.91, 10.15, 6.74], [1.54, 6.15, 6.2], [6.9, 7.42, 10.08], [9.69, 4.44, 6.23], [7.95, 1.87, 10.02], [3.23, 8.57, 1.13], [0.47, 7.69, 0.04], [2.52, 4.47, 0.87], [0.33, 8.24, 2.5], [7.17, 8.42, 4.2], [7.41, 4.74, 5.97], [9.22, 5.49, 1.02], [3.79, 8.57, 4.54], [6.62, 2.14, 7.19], [7.07, 3.37, 2.12], [2.99, 3.93, 4.36], [3.2, 0.66, 4.09], [7.72, 4.84, 9.04], [9.63, 10.27, 9.01], [2.88, 3.28, 8.76]]}}, "density": {"method": "It's an input.", "g_per_cm3": 2.51}, "pressure": {"method": "The static pressure at that density, in r²SCAN+rVV10 by our DFT code.", "known_error": "It was within 1.5 GPa of VASP's in 19 films. It depends on the quench, and isn't a prediction of a deposited film's stress.", "gpa": -0.8}, "thermal_conductivity": {"method": "Calculated by the harmonic theory of Allen and Feldman, in r²SCAN+rVV10 without spin, by our plane-wave PAW DFT code. That relaxed the cell's atoms again at its volume, to 0.003 eV/Å, and found its force constants by perturbation theory, at 500 eV and the k-point (¼, ¼, ¼). They were interpolated to 4×4×4 wavevectors. The long-ranged forces of the Born charges are left out in this cell, where the filled and empty levels at that k-point, which may be a defect's, lie within 0.5 eV, and the levels there are smeared by 0.05 eV. A mode's diffusivity sums its couplings to the others by the heat flux, and we gave that sum's delta function a Gaussian's standard deviation of 1.8 meV, which is four spacings of the lower half of the modes. The modes have Bose–Einstein statistics, and the structure is frozen at every temperature. Anharmonicity, the long free paths of sound waves, any electrons' heat and a film's interfaces are left out.", "known_error": "It failed its check, and can read far too low. For 17 films of silicon nitride, silicon and carbon at room temperature, it gave a median 0.7 of the measured value, and 0.4 to 1.0 for eight in ten. It told them apart no better than one constant does. Hydrogenated silicon came out at a third of the measured value, and a bulk diamond-like carbon at under a tenth. Three carbon films read 0.8 to 1.5 at room temperature, and 0.4 to 0.9 at 100 K.", "cautions": ["Some of these results are doubtful; see the notes after them."], "at_300_k_w_per_m_k": 1.08, "along_x_y_and_z_at_300_k_w_per_m_k": [0.989, 1.1, 1.15], "by_temperature_w_per_m_k": {"100 K": 0.445, "150 K": 0.7, "200 K": 0.878, "250 K": 0.999, "300 K": 1.08, "400 K": 1.18, "500 K": 1.23, "600 K": 1.27}, "notes_on_the_results": {"cautions": ["In this cell, halving or doubling the Gaussian changes the value at 100 K by 16%."]}}, "run_times": ["r²SCAN+rVV10 relaxation, perturbation theory and Allen–Feldman sums in our DFT code (97 atoms): 466 s on 16 vCPUs (AMD EPYC)."]}